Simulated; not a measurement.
{"formula": "Hf3Zr3TiN8", "space_group": "R-3m", "property": "relaxed structure and formation energy", "method": {"name": "r²SCAN", "program": "dft", "known_error": "On compounds other than oxides and halides in our tests, it missed measured formation enthalpies by 0.06 eV per atom and volumes by 1.6% on average. Its competing phases and elements may have used any of our builds. Put on one zero, their energies agreed within 0.13 meV per atom in nine of ten, but about one magnetic run in fifty ended in another state."}, "notes": ["A learned potential took the relaxation's first steps, and DFT finished it. No distortion of lower symmetry was looked for, except any that an order of spins or orbitals brings, so the crystal may be unstable against one.", "The values with spin–orbit coupling rest on a further run, with no atom moved. All the others leave it out.", "The hull is built from a list of measured and predicted phases of these elements, in the same method. Most of those were relaxed by a learned potential and then loosely by DFT, which in a few left the potential's cell as it was.", "In our tests the cohesive energies of 22 transition metals missed by 0.4 eV per atom on average, and a compound carries its elements' errors in proportion.", "The states at the Fermi level are averaged over about 0.1 eV.", "A label such as N1 counts that element's sites, in the structure's order.", "Our list of phases has no other structure of this formula, so none was compared."], "structure": {"cell": {"a": 6.339, "c": 15.615}, "sites": [["Hf", "9d", 0.5, 0, 0.5], ["Zr", "9e", 0.5, 0, 0], ["Ti", "3b", 0, 0, 0.5], ["N", "6c", 0, 0, 0.2474], ["N", "18h", 0.1581, 0.8419, 0.577]], "relaxed_in": "r²SCAN", "before_relaxation": {"source": "a calculated one from the Alexandria database", "space_group": "R-3m", "cell": {"a": 6.366, "c": 15.711}, "sites": [["Hf", "9d", 0.5, 0, 0.5], ["Zr", "9e", 0.5, 0, 0], ["Ti", "3b", 0, 0, 0.5], ["N", "6c", 0, 0, 0.2464], ["N", "18h", 0.159, 0.841, 0.5765]]}}, "values": {"formation_energy_eV_per_atom": -1.9, "energy_above_hull_meV_per_atom": 15, "cohesive_energy_eV_per_atom": 7.18, "band_gap_eV": 0.0, "states_at_fermi_level_per_eV_per_atom": 0.25, "unenhanced_sommerfeld_coefficient_mJ_per_K2_per_mol_of_atoms": 0.6, "density_g_per_cm3": 8.88, "volume_Å3_per_atom": 12.08, "magnetic_order": "none", "formation_energy_with_spin_orbit_eV_per_atom": -1.898, "band_gap_with_spin_orbit_eV": 0.0, "states_at_fermi_level_with_spin_orbit_per_eV_per_atom": 0.25, "dimensions_of_bonding": 3, "is_polar": false, "nearest_neighbours_Å": {"Ti–N": 2.11, "Hf–N": 2.22, "Zr–N": 2.27}, "neighbours": {"Hf": "6 N (2 at 2.22 and 4 at 2.23 Å), 4 Hf at 3.17 Å, 2 Ti at 3.17 Å and 4 Zr at 3.18 Å [HfN₆ octahedron, angles 83 to 97°]", "Zr": "6 N at 2.27 Å, 4 Zr at 3.17 Å, 4 Hf at 3.18 Å and 2 Ti at 3.18 Å [ZrN₆ octahedron, angles 83 to 97°]", "Ti": "6 N at 2.11 Å, 6 Hf at 3.17 Å and 6 Zr at 3.18 Å [TiN₆ octahedron]", "N1": "3 Hf at 2.22 Å and 3 Zr at 2.27 Å", "N2": "1 Ti at 2.11 Å, 2 Hf at 2.23 Å and 2 Zr at 2.27 Å"}, "lowest_mixture_of_other_formulas": [{"formula": "Hf3N4", "space_group": "Pnma", "share_of_atoms": 0.467, "formation_energy_eV_per_atom": -1.873, "structure_is_from": "the Materials Project"}, {"formula": "ZrN", "space_group": "P6_3/mmc", "share_of_atoms": 0.4, "formation_energy_eV_per_atom": -1.953, "structure_is_from": "our own calculations"}, {"formula": "TiN", "space_group": "Fm-3m", "share_of_atoms": 0.133, "formation_energy_eV_per_atom": -1.943, "structure_is_from": "the Materials Project"}], "energy_above_that_mixture_meV_per_atom": 15}, "notes_on_the_results": {"notes": ["Through its 6 N, Hf shares edges with 4 Hf, 4 Zr and 2 Ti, and corners with 6 Zr. Through its 6 N, Zr shares edges with 4 Hf, 4 Zr and 2 Ti, and corners with 6 Hf. Through its 6 N, Ti shares edges with 6 Hf and 6 Zr.", "The formation energy is relative to hcp Hf, ω-Zr (lower in r²SCAN than its usual form), ω-Ti (lower in r²SCAN than its usual form) and N₂ molecules.", "The ZrN in the mixture lies 16 meV per atom below a measured form, which is in space group Fm-3m (COD 1538058).", "No lower state came from starting with parallel spins."]}, "run_times": {"relaxation_and_ground_state": ["The learned potential PET-MAD, first guess at the structure, which DFT may not use (15 atoms): 14 s on 4 vCPUs (AMD EPYC).", "r²SCAN single point, 5 runs (15 atoms): from 13 s (4×4×4 k-mesh, spin-polarised) to 31 s (8×8×8 k-mesh) on 4 vCPUs (AMD EPYC), summing to 1.7 min.", "r²SCAN relaxation (15 atoms, 6×6×6 k-mesh, 5 steps): 9 s on 16 vCPUs (AMD EPYC).", "r²SCAN single point with band energies (15 atoms, 6×6×6 k-mesh, bands at 162 k-points): 14 s on 16 vCPUs (AMD EPYC).", "r²SCAN single point with density of states (15 atoms, 5×5×5 k-mesh, 10×10×10 k-mesh for the density of states): 14 s on 16 vCPUs (AMD EPYC).", "r²SCAN+SOC single point with density of states (15 atoms, 5×5×5 k-mesh, 10×10×10 k-mesh for the density of states): 33 s on 16 vCPUs (AMD EPYC).", "Together these used 27 vCPU-minutes."]}}